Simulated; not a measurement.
{"formula": "Sr2LaSb2", "space_group": "P-3m1", "property": "electric field gradients and quadrupole couplings", "method": {"name": "r²SCAN+rVV10", "program": "dft", "known_error": "In our tests on 74 crystals, none a known magnet or with a U, 83 quadrupole couplings lay typically 10% from the measured ones, but small ones can be far off, and in four salts with nearly degenerate d orbitals Fe's Mössbauer splittings were mostly 1.6 to 3 times too large."}, "notes": ["The gradients are for atoms at rest. Vzz is the tensor's principal value of largest size. A coupling is the size of eQVzz/h, for the isotope's tabulated quadrupole moment Q (Stone, IAEA, INDC(NDS)-0833, 2021).", "Spin–orbit coupling is left out, which can move the gradients at and beside Sb. In our tests it moved some heavy elements' by next to nothing, and Bi's in Bi₂Se₃ by over half.", "The gradients are those of the magnetic state, whose order, uneven filling of the orbitals or slight distortion can give a site a gradient or an asymmetry that the structure's symmetry forbids. Where it makes a site's atoms differ, the largest is given. An NQR line leaves out the hyperfine field of that order, which would split it."], "caution": "Some of these results are doubtful; see the notes after them.", "structure": {"cell": {"a": 5.078, "c": 8.366}, "sites": [["La", "1a", 0, 0, 0], ["Sr", "2d", "1/3", "2/3", 0.3614], ["Sb", "2d", "1/3", "2/3", 0.7956]], "relaxed_in": "r²SCAN+rVV10", "starting_structure": "a guess, made by putting other elements into a known structure and scaling its cell"}, "values": {"sites": {"La": {"Vzz_1e21_V_per_m2": 1.16, "asymmetry": 0.0, "isotope": "139La", "quadrupole_coupling_size_MHz": 5.76, "highest_NQR_line_MHz": 1.24}, "Sr": {"Vzz_1e21_V_per_m2": 2.01, "asymmetry": 0.0, "isotope": "87Sr", "quadrupole_coupling_size_MHz": 14.8, "highest_NQR_line_MHz": 2.47}, "Sb": {"Vzz_1e21_V_per_m2": 5.22, "asymmetry": 0.0, "Vzz_axis": "along c", "isotope": "121Sb", "quadrupole_coupling_size_MHz": 68.6, "highest_NQR_line_MHz": 20.6}}}, "ground_state": {"method": "r²SCAN+rVV10", "program": "dft", "energy_above_hull_meV_per_atom": 161, "magnetic_order": "ferromagnetic", "kind_of_order_is_decided_in_this_method": false}, "notes_on_the_results": {"notes": ["By Löwdin's projections, Sb's p orbital along the axis of Vzz holds 1.31 electrons, and the two across it 1.33 each on average. These counts move charge from anions to cations, so they compare only between sites with like neighbours, and to about 0.03 electron. In our tests an imbalance of under 0.2 electron followed the gradient poorly.", "At La and Sr, a coarser mesh of k-points may change the gradient by up to a quarter, or by 0.04 × 10²¹ V/m² where it is small.", "The remaining notes are on the crystal's structure and ground state.", "DFT often gives a metal weak moments that the real one lacks, so this one's may not be real."]}, "run_times": {"this_property": ["r²SCAN+rVV10 single point with electric field gradients, 2 runs (5 atoms, spin-polarised): 34 s (1,352 k-points) and 52 s (2,560 k-points) on 16 vCPUs (AMD EPYC).", "r²SCAN+rVV10 single point (5 atoms, 576 k-points, spin-polarised): 23 s on 16 vCPUs (AMD EPYC).", "Together these used 29 vCPU-minutes."]}}